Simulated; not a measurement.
{"formula": "LaCu5", "space_group": "P6/mmm", "property": "optical response and colour of a metal", "method": {"name": "r²SCAN", "program": "dft", "known_error": "In our tests on 21 metals, its reflectance near 633 nm missed the measured one by 4 percentage points in the median, but by 19 to 28 in copper, TiN and AuAl₂, and in an earlier test by 38 in VN."}, "notes": ["The spectrum is that of independent particles, without local fields or spin–orbit coupling. The free electrons' damping isn't calculated, but taken as 0.1 eV. The transitions between bands are smeared by 0.1 eV, and their lifetimes, which would smooth peaks and dips, are left out.", "A reflectance is a flat surface's at normal incidence, and the colour is that of its mirror reflection in daylight. They and ε are means over polarisations. The film is free-standing and has that mean ε, and the sunlight is AM1.5G. The sphere is far smaller than the wavelength, and a value for a range is a mean over photon energy. The dip is the lowest clear local minimum from 390 to 750 nm, and its place is only rough.", "r²SCAN puts the filled d bands of Cu too high, so any transitions from them begin too low, in a true metal by some tenths of an eV. r²SCAN misplaces the f levels of La, so the transitions from or to them are unreliable.", "The lowest plasmon is taken as the first energy at which ε₁ rises through zero with an ε₂ under 2, or under 5 if that zero is sharp. The strongest peak of energy loss can lie far higher. Over 8 eV ε₁ often grazes zero, so the plasmon can be many eV wide, and another zero could have counted. Its energy hasn't been tested against measurement."], "caution": "The crystal's structure or ground state is in some doubt; see the notes after the results.", "values": {"unscreened_plasma_energy_of_free_electrons_eV": 5.1, "least_unscreened_plasma_energy_over_polarisations_eV": 4.08, "polarisation_of_plasmon_and_onset": "along c", "lowest_plasmon_eV": 8.36, "interband_onset_eV": null, "reflectance_percent": {"450 nm": 46, "550 nm": 51, "633 nm": 60, "650 nm": 64}, "permittivity_at_633_nm": {"ε1": -5.7, "ε2": 8.3}, "dip_in_reflectance": {"wavelength_nm": 470, "reflectance_percent": 45}, "interband_ε2": {"0.5 eV": 82, "0.75 eV": 68, "1 eV": 37, "1.25 eV": 22, "1.5 eV": 15, "2 eV": 8.2, "3 eV": 11, "5 eV": 7.6}, "plasmonic_quality_−ε1/ε2_at_633_nm": 0.69, "colour_CIELAB": {"L*": 77, "a*": 4, "b*": 5, "C*": 6}, "sunlight_absorbed_by_an_opaque_piece_percent": 33, "daylight_through_a_10_nm_film_percent": 40, "width_of_hyperbolic_range_eV": 0.0, "absorption_of_a_small_sphere_in_water_um2_per_um3": {"400 to 700 nm": 24, "700 to 1350 nm": 4.0}, "mean_interband_ε2_from_800_to_2500_nm": 42}, "structure": {"cell": {"a": 5.146, "c": 4.067}, "sites": [["La", "1a", 0, 0, 0], ["Cu", "2c", "1/3", "2/3", 0], ["Cu", "3g", 0.5, 0, 0.5]], "relaxed_in": "r²SCAN", "starting_structure": "a calculated one from the Materials Project"}, "ground_state": {"method": "r²SCAN", "program": "dft", "energy_above_hull_meV_per_atom": 0, "magnetic_order": "none"}, "notes_on_the_results": {"notes": ["The free electrons' plasma energy is 5.10 eV (4.1 across c and 6.7 along c). The plasmon is given for light polarised along c, where the crystal conducts best. That polarisation's ε₁ first rises through zero at 4.07 eV, but with an ε₂ of 5.3 that is too damped to count as a plasmon. The lowest zero that is sharp, or has little loss, is the plasmon at 8.36 eV.", "Up to 8 eV, the mean ε₂ of the transitions between bands has a local peak of 12 at 2.8 eV. For light polarised along c, the ε₂ of the transitions between bands is already over 1 at 0.3 eV, the lowest energy that is looked at, so no onset is given. A clear window, in which it stays under 1 just above the plasmon, is looked for only where the plasmon lies under 5 eV.", "At 633 nm, by axis, ε is −3.8 + 9.8i across c and −9.6 + 5.2i along c. Depending on the polarisation, it reflects 52% across c and 76% along c, a contrast of 24 points.", "The absorption of a small sphere of it in water has no strong, clear peak between 0.5 and 5 eV, but rises to 63 μm² per μm³ by 5 eV. The sphere's plasmon needs ε₁ near −3.5 and a small ε₂.", "From 4.08 eV to 4.67 eV, ε₁ is negative for one polarisation and positive for another, and that is the widest of several such stretches. But to count as hyperbolic it has to be larger in size than ε₂ in both, and no such range is 0.05 eV wide. Within that stretch it comes nearest at 4.44 eV, where ε is −1.3 + 6.9i across c and 1.2 + 6.0i along c.", "The remaining notes are on the crystal's structure and ground state.", "Learned potentials relaxed some other structures of this formula and put them higher, and DFT didn't calculate them, so one may still be lower."]}, "run_times": {"this_property": ["r²SCAN single point with independent-particle optics (6 atoms, 891 k-points, 41 empty bands): 18 min on 4 vCPUs (AMD EPYC)."]}}